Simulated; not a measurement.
{"formula": "Ga2AlN3", "space_group": "Imm2", "property": "point defect", "of": {"defect": "Al vacancy"}, "method": {"name": "r²SCAN supercell at one k-point, searched from several starting structures in PBEsol, corrected for its size, and set against HSE06's band edges", "program": "VASP 6.6.1, with our DFT code for the band edges and the permittivity, and pydefect 0.10.1 for the correction", "known_error": "This sort of defect wasn't checked systematically, but donors' levels deeper than 0.1 eV were 0.4 eV from measured ones on average, and anion vacancies' 0.6 eV, and localised holes were up to 0.8 eV too deep; formation energies were 0.5 eV off for Schottky and Frenkel pairs, nearly all in halides, and a like calculation of neutral oxygen vacancies was 0.8 eV off."}, "notes": ["At a charge of −1 or above, the vacancy's holes can bond the anions around it in many ways. So further starting structures brought those anions together, or moved one towards the empty site. The most promising new structures, if any, were also relaxed in r²SCAN, and count where it finds them clearly lower. A still lower one isn't ruled out.", "N₂ is taken as no richer than at 1000 K and 1 bar, and all else is at 0 K.", "The remaining notes are on the crystal's structure and ground state.", "The gap in r²SCAN is typically 20 to 30% too narrow, by our tests."], "caution": "Some of these results are doubtful; see the notes after them.", "values": {"host_band_gap_eV": 3.77, "stable_charges": null, "transition_levels": [{"charges": "+3/+1", "above_valence_band_eV": null, "below_conduction_band_eV": null}, {"charges": "+1/0", "above_valence_band_eV": null, "below_conduction_band_eV": null}, {"charges": "0/-1", "above_valence_band_eV": 1.85, "below_conduction_band_eV": 1.92}, {"charges": "-1/-2", "above_valence_band_eV": null, "below_conduction_band_eV": null}, {"charges": "-2/-3", "above_valence_band_eV": 2.97, "below_conduction_band_eV": 0.8, "kind": "hole localised at the defect"}], "formation_energy_with_fermi_level_at_valence_band_top_eV": {"+3": 4.42, "+2": 5.37, "+1": null, "0": 7.06, "-1": 8.91, "-2": 11.1, "-3": 14.07}, "formation_energy_with_fermi_level_in_mid_gap_eV": 7.02, "growth_for_these_energies": {"favours_the_defect": "most", "chemical_potentials_from_elements_at_0_K_eV": {"Al": -2.23}, "in_equilibrium_with": ["the phases into which the crystal would decompose, in its place", "N₂ gas at 1000 K and 1 bar", "solid AlN from the Materials Project"]}, "opposite_growth": {"chemical_potentials_from_elements_at_0_K_eV": {"Al": -1.96}, "in_equilibrium_with": ["the phases into which the crystal would decompose, in its place", "elemental Ga", "solid AlN from the Materials Project", "solid GaN from the Materials Project"], "adds_to_formation_energy_eV": 0.28}, "unpaired_electrons": {"+3": 0, "+1": 0, "0": 3, "-1": 2, "-2": 1, "-3": 0}, "capture_of_a_carrier": {"charge_before": 0, "captures": "electron", "zero_phonon_line_eV": 1.92, "relaxation_energy_eV": 0.39, "mean_phonon_energy_meV": 54, "huang_rhys_factor": 7.3, "classical_barrier_to_nonradiative_capture_eV": 1.47, "emission_peak_if_radiative_eV": 1.52, "emission_width_at_300_K_eV": 0.39}}, "structure": {"cell": {"a": 3.151, "b": 9.453, "c": 4.451}, "sites": [["Ga", "4d", 0, 0.3341, 0], ["Al", "2a", 0, 0, 0.0011], ["N", "2b", 0, 0.5, 0.7377], ["N", "4d", 0, 0.1627, 0.7565]], "relaxed_in": "r²SCAN", "starting_structure": "a calculated one from the Alexandria database"}, "ground_state": {"method": "r²SCAN", "program": "our DFT code", "energy_above_hull_meV_per_atom": 13, "magnetic_order": "none"}, "notes_on_the_results": {"notes": ["Charges from +3 to −3 were calculated, in a supercell of 72 atoms whose images lie 9.5 Å apart. There, at one mean-value k-point, away from Γ, VASP relaxed 47 defect structures with PBEsol, and then, with r²SCAN, the best at each charge that the defect held. A relaxation stops, often at its first step in the second functional, once it is predicted to gain under 4 meV more in the first or 8 meV in the second, and that gain is counted. One that runs out of steps may have up to 50 meV left. The size correction (after Kumagai and Oba) uses a static permittivity of 9.2.", "Aligned by the mean electrostatic potential, HSE06's valence-band top lies 0.60 eV below r²SCAN's, and its conduction-band bottom 0.22 eV above r²SCAN's, whose gap is 2.95 eV with the supercell's settings. Unless it is said below, a deep level stays put while those edges move, so its depth changes by that edge's shift.", "The level (−1/−2) isn't settled, since if the localised hole comes out too deep, it comes out too near the valence band. The crossing (−1/−3) doesn't depend on that, and lies 2.58 eV above the valence-band top. At the level (−2/−3) the hole is localised on a single N (one with 3 Ga neighbours). Its energy is taken from the orbital that it empties, in the distorted cell with that orbital filled, since r²SCAN would spread it out, and moves with the valence-band top from r²SCAN to HSE06.", "At a charge of −3, its 4 nearest N (at first 1.89 Å away) move about 0.2 Å outwards. At a charge of −1, with two unpaired electrons and 65% of the atoms' spin on two N, its 4 nearest N (at first 1.89 Å away) move about 0.25 Å outwards. At a charge of 0, with three unpaired electrons and 80% of the atoms' spin on four N, its 4 nearest N (at first 1.89 Å away) move about 0.2 Å outwards. At a charge of +3, one N atom nearby moves 2.0 Å, into the empty site, and then has 3 N at 1.53 Å. At a charge of −2 the defect has the localised hole. 52% of its orbital is on one N, with 26% in all on two more N nearby. The first N's 3 bonds to Ga, of 1.85 Å, lengthen by 0.04 Å.", "These energies put the crystal 13 meV per atom above its competing phases of other formulas, which is within the functional's error, so it is taken as level with them, which narrows the chemical potentials' range or fixes them.", "At a charge of 0 the defect can capture an electron from the conduction-band bottom, which frees 1.92 eV. The atoms then move, by 1.6 amu^½ Å in mass-weighted distance, and give 0.39 eV to phonons, so the emission peaks at 1.52 eV. Of that relaxation, 0.17 eV is the correction for the cell's size, mostly for the ions' polarisation beyond it. The motion and its forces are only those within the cell. By the forces that set off that motion, the phonons' mean energy is 54 meV, and so the Huang–Rhys factor is 7.3. That makes the band 0.34 eV wide at half its height in the cold, and 0.39 eV at 300 K. The two states' parabolas cross 1.5 eV up, which is the classical barrier to capture without light. Any error in HSE06's gap passes into these energies. Stiff modes rule the phonons' mean energy, so the Huang–Rhys factor is a lower bound. In our tests in GaN, this method's emission peaks were 0.15 to 0.9 eV too low.", "The closed shell at a charge of +1 came out unstable beside a stable open one, from whose structure it wasn't started. So a lower form or spin of it may have been missed, and its energy and levels aren't settled.", "These numbers aren't settled, and are only for information. The charges that came out stable are +3, 0, −1, −2 and −3. With the Fermi level at the valence-band top, the formation energy came out at 6.64 eV at a charge of +1. Counted from the valence-band top, the runs put the level (+3/0) at 0.88 eV and the level (−1/−2) at 2.19 eV.", "The size correction reaches 2.6 eV, so the energy at a charge of −3 is less sure. Its structure at a charge of +1 isn't described here, and may differ by bonds that are broken or made. Each charge's spin was chosen at a k-point that splits degenerate levels, and in PBEsol unless another came close there, so a higher one may be the true one. At a charge of +3 it has in effect become N on Al's site beside a vacancy of N. No barrier to that change was calculated, so a plain vacancy may persist, with other levels. Only the nearest neighbours are listed, so longer bonds may be left out. HSE06 often makes so wide a gap too narrow, by a few tenths of an eV or, in the widest, by over 2 eV, so levels may lie further from one edge or both than is given, and one just inside the true gap may be missed. The edges' error also passes into the formation energies of charged states, and of those with a shallow or localised carrier."]}, "run_times": {"this_property": ["Our DFT code, r²SCAN single point (6 atoms, 135 k-points): 6 s on 4 vCPUs (Intel Xeon Platinum 8488C).", "Our DFT code, HSE06 single point (6 atoms, 135 k-points): 12 s on 16 vCPUs (AMD EPYC).", "Our DFT code, r²SCAN single point with band energies (6 atoms, 243 k-points, bands at 4 k-points): 9 s on 4 vCPUs (Intel Xeon Platinum 8175M).", "Our DFT code, r²SCAN DFPT Γ-point phonons, permittivity and Born charges with their ground state (6 atoms, 240 k-points, further k-points of its own for the field's response): 40 s on 4 vCPUs (Intel Xeon 6975P-C).", "pydefect, finite-size charge corrections, 56 runs: 2 to 4 s each on 4 vCPUs, summing to 2.0 min.", "Its runs, timed or not, include those on the perfect crystal, and any on an element, but not those behind its hull of competing phases."]}}